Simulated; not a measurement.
{"formula": "YInTeS", "space_group": "R3m", "property": "relaxed structure and formation energy", "method": {"name": "r²SCAN+rVV10", "program": "dft", "known_error": "On layered crystals in our tests, it missed measured formation enthalpies by 0.08 eV per atom and volumes by 1.9% on average. Its competing phases and elements may have used any of our builds. Put on one zero, their energies agreed within 0.13 meV per atom in nine of ten, but about one magnetic run in fifty ended in another state."}, "notes": ["A learned potential took the relaxation's first steps, and DFT finished it. No distortion of lower symmetry was looked for, except any that an order of spins or orbitals brings, so the crystal may be unstable against one.", "The values with spin–orbit coupling rest on a further run, with no atom moved. All the others leave it out.", "The hull is built from a list of measured and predicted phases of these elements, in the same method. Most of those were relaxed by a learned potential and then loosely by DFT, which in a few left the potential's cell as it was.", "In our tests the cohesive energies of 22 transition metals missed by 0.4 eV per atom on average, and a compound carries its elements' errors in proportion.", "Our list of phases has no other structure of this formula, so none was compared.", "Without spin–orbit coupling, a narrow gap in r²SCAN+rVV10 of a compound of Sb, Te, Hg or Tl can be too wide as well as too narrow."], "values": {"formation_energy_eV_per_atom": -1.359, "energy_above_hull_meV_per_atom": 113, "cohesive_energy_eV_per_atom": 4.5, "band_gap_eV": 1.01, "gap_is_direct": false, "least_direct_gap_eV": 1.91, "density_g_per_cm3": 5.07, "volume_Å3_per_atom": 29.74, "magnetic_order": "none", "formation_energy_with_spin_orbit_eV_per_atom": -1.352, "band_gap_with_spin_orbit_eV": 0.93, "least_direct_gap_with_spin_orbit_eV": 1.84, "dimensions_of_bonding": 2, "is_polar": true, "nearest_neighbours_Å": {"Y–S": 2.7, "Y–Te": 3.14, "In–Te": 3.17}, "neighbours": {"Y": "3 S at 2.70 Å and 3 Te at 3.14 Å [YS₃Te₃ octahedron, angles 84 to 102°]", "In": "3 Te at 3.17 Å [InTe₃ trigonal pyramid]", "Te": "3 Y at 3.14 Å and 3 In at 3.17 Å", "S": "3 Y at 2.70 Å"}, "shortest_distances_of_other_pairs_Å": {"In–S": 3.52, "Y–In": 3.75}, "lowest_mixture_of_other_formulas": [{"formula": "Y2S3", "space_group": "Pnma", "share_of_atoms": 0.417, "formation_energy_eV_per_atom": -2.427, "structure_is_from": "the Materials Project"}, {"formula": "In4Te3", "space_group": "Pnnm", "share_of_atoms": 0.292, "formation_energy_eV_per_atom": -0.377, "structure_is_from": "the Materials Project"}, {"formula": "Y2Te3", "space_group": "Fddd", "share_of_atoms": 0.208, "formation_energy_eV_per_atom": -1.685, "structure_is_from": "the Materials Project"}, {"formula": "In", "share_of_atoms": 0.083}], "energy_above_that_mixture_meV_per_atom": 113}, "structure": {"cell": {"a": 4.193, "c": 23.434}, "sites": [["Y", "3a", 0, 0, 0], ["In", "3a", 0, 0, 0.1602], ["Te", "3a", 0, 0, 0.5811], ["S", "3a", 0, 0, 0.3842]], "relaxed_in": "r²SCAN+rVV10", "before_relaxation": {"source": "a calculated one from the Alexandria database", "space_group": "R3m", "cell": {"a": 4.223, "c": 23.883}, "sites": [["Y", "3a", 0, 0, 0], ["In", "3a", 0, 0, 0.1612], ["Te", "3a", 0, 0, 0.5825], ["S", "3a", 0, 0, 0.3838]]}}, "notes_on_the_results": {"notes": ["Through its 3 Te and 3 S, Y shares edges with 6 Y and 3 In, and corners with 3 In. Through its 3 Te, In shares edges with 3 Y, and corners with 3 Y and 6 In (In–Te–In 83°).", "The strongest bonds, judged by their lengths, form layers, and the shortest contact between those is In–S at 3.52 Å.", "The formation energy is relative to hcp Y (ferromagnetic in r²SCAN+rVV10, unlike the real metal; the moments lower that metal by about 40 meV per Y atom), fcc In, trigonal Te and orthorhombic S₈.", "The Y₂S₃ in the mixture lies 10 meV per atom below a measured form, which is in space group P2_1/m (COD 4030479).", "No moments survive from a start with parallel spins.", "The band gap is indirect, from the zone-boundary point k = (0, 0, 1.5) to a point near k = (0.14, 0.43, 1). The least direct gap lies at the zone-boundary point k = (0, 0, 1.5). Here k is in the reciprocal axes of the conventional cell."]}, "run_times": {"relaxation_and_ground_state": ["The learned potential PET-MAD, first guess at the structure, which DFT may not use (4 atoms): 19 s on 4 vCPUs (Intel Xeon).", "r²SCAN+rVV10 single point, 3 runs (4 atoms): from 6 s (50 k-points) to 9 s (392 k-points) on 4 vCPUs (AMD EPYC), summing to 22 s.", "r²SCAN+rVV10 relaxation (4 atoms, 81 k-points, 6 steps): 10 s on 4 vCPUs (AMD EPYC).", "r²SCAN+rVV10 single point with band energies, 3 runs (4 atoms, 100 k-points): from 7 s (bands at 15 k-points) to 10 s (bands at 69 k-points) on 4 vCPUs (AMD EPYC), summing to 26 s.", "r²SCAN+rVV10+SOC single point with band energies (4 atoms, 50 k-points, bands at 10 k-points): 10 s on 4 vCPUs (AMD EPYC).", "Together these used 5.8 vCPU-minutes."]}}